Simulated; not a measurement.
{"case": "Be in place of Al or Ga at the interface of Al₀.₅Ga₀.₅As on GaAs(001)", "method": "The results below are calculated by density functional theory, and not measured. Each follows the name of its functional. The learned potential PET-MAD relaxed 94 starting structures. From its lowest and displacements of the best, r²SCAN in our DFT code (PAW, 500 eV, Gaussian smearing of 0.1 eV) relaxed 20 to 0.02 eV/Å on a shifted 3×3 k-mesh, and gave the listed sites' values on 7×7. The cell keeps the clean superlattice's size. HSE06, also in our DFT code, ran on the whole cell at r²SCAN's structures. Its value is its difference from r²SCAN on 2×2, added to r²SCAN's. Taking that on 2×2 with another shift instead moves the energies and shifts that are given by up to 0.01 eV. Band edges are the bulk crystal's in the same functional, placed in the cell by the potential at its atoms. For the lower density, only each region's lowest site, and any undistorted rival of a distorted one, were relaxed again by r²SCAN in a wider cell, with spin where they had it and values on 4×4. The meshes leave a change of under about 0.03 eV between the densities unresolved. A site has spin only where a moment is given. Nothing has spin–orbit coupling.", "check_against_measurements": "Eight partition energies, of B, P and As between Si or Ge and SiGe and of Be and Zn at junctions on GaAs and InP, were compared with values worked out from measured concentrations, after scaling to the measured alloy where that differed. r²SCAN had the preferred side right in all eight and missed them by 0.05 eV (root mean square), and HSE06 by 0.07 eV, against 0.12 eV for guessing no preference. Arsenic was tested only against Ge, and the values on Si are means over two ordered alloys, of which that with 25% Ge gave P no preference. No measurement tested the segregation energies to the interface itself, the shifts, the offsets, any interstitial, any other dopant or host, or any other sort of junction.", "numerical_checks": "In 13 cases at such junctions, r²SCAN single points in VASP came within 0.02 eV of our DFT code's for one segregation energy each and any shift, and a finer k-mesh moved those by up to 0.02 eV. A longer search found no lower site for that energy. In eight more, with Li, Na, Cu, Br, Tl, Pb, Sc and Cd, r²SCAN in VASP came within 0.03 eV.", "limits": "This is one ordered interface at 0 K, with one dopant atom in each cell. It has no steps, dislocations, vacancies, clusters or second phases, which can dominate a real sample, and nothing tests whether so much of the dopant would dissolve.", "interface": "Calculated figures here are r²SCAN's, unless another method is named. The cell is a coherent (001) superlattice of 28 Å of GaAs and 28 Å of Al₀.₅Ga₀.₅As, in the zinc-blende structure, at r²SCAN's lattice constant of GaAs (a = 5.667 Å). The Al₀.₅Ga₀.₅As is compressed by 0.1% in the plane. The Al₀.₅Ga₀.₅As is an ordered stand-in for the random alloy, in which every As has two Al and two Ga neighbours. Its cations have the CuAu order, along an axis in the interface's plane. The two crystals share a plane of As at each interface, which is counted with the crystal below it. The atoms and the period were relaxed in r²SCAN from the ideal lattice's sites. No intermixed or stepped interface was tried, and there are no dislocations.", "definitions": "The segregation energy is that of the cell with Be on the lowest site found at the interface, less that with it on the lowest found in one side's interior, both in place of Al or Ga. It is negative where the dopant prefers the interface, which reaches from about 4.5 Å under the boundary to 3.6 Å over it. The boundary is the height at which GaAs, below, meets Al₀.₅Ga₀.₅As. The energies in sites count from that lowest site at the interface. Every cell is neutral and has one dopant, so in an interior too the dopants form a sheet. Its carriers can pass to the other side, 1 to 2 nm away, so that reference isn't a bulk crystal's at a set Fermi level. The shift is the rise that the dopant gives to the bands of Al₀.₅Ga₀.₅As against those of GaAs, from the electrostatic potential at each side's deep atoms, followed along its slope to the boundary. Only one of the cell's two interfaces is doped. An offset is the edge of Al₀.₅Ga₀.₅As less that of GaAs. Sites that replace different atoms are compared at the chemical potentials that the crystals GaAs and AlGaAs₂ set. It wasn't tried in place of As or as an interstitial, where it may lie lower.", "dopant_density_in_1e14_per_cm2": 1.56, "segregation_energy_eV": {"from the interior of GaAs": {"r2SCAN": 0.03, "HSE06": 0.03}, "from the interior of Al₀.₅Ga₀.₅As": {"r2SCAN": -0.16, "HSE06": -0.15}}, "band_offset_shift_eV": {"r2SCAN": null, "HSE06": null}, "lowest_site_at_the_interface": {"relaxed_in": "r2SCAN", "place": "the fourth atomic layer of GaAs", "sort": "in place of Ga", "height_over_the_boundary_A": -4.3, "neighbours": "4 As at 2.29 to 2.30 Å", "replaces_atom": 65}, "partition_energy_eV": {"inside Al₀.₅Ga₀.₅As less inside GaAs": {"r2SCAN": 0.19, "HSE06": 0.18}}, "band_offsets_eV": {"r2SCAN": {"clean": {"valence": -0.25, "conduction": 0.26}}, "HSE06": {"clean": {"valence": -0.25, "conduction": 0.24}}}, "at_a_lower_density_in_r2SCAN": {"dopant_density_in_1e14_per_cm2": 0.78, "segregation_energy_eV": {"from the interior of GaAs": 0.03, "from the interior of Al₀.₅Ga₀.₅As": -0.15}, "band_offset_shift_eV": null, "neighbours_at_the_interface": "4 As at 2.29 Å"}, "sites": [{"relaxed_in": "r2SCAN", "place": "the interior of GaAs", "sort": "in place of Ga", "height_over_the_boundary_A": -15.6, "neighbours": "4 As at 2.29 to 2.30 Å", "replaces_atom": 33, "counts_as_the_interface": false, "energy_eV": {"r2SCAN": -0.03, "HSE06": -0.03}}, {"relaxed_in": "r2SCAN", "place": "the eighth atomic layer of GaAs", "sort": "in place of Ga", "height_over_the_boundary_A": -9.9, "neighbours": "4 As at 2.29 Å", "replaces_atom": 49, "counts_as_the_interface": false, "energy_eV": {"r2SCAN": -0.03}}, {"relaxed_in": "r2SCAN", "place": "the fourth atomic layer of GaAs", "sort": "in place of Ga", "height_over_the_boundary_A": -4.3, "neighbours": "4 As at 2.29 to 2.30 Å", "replaces_atom": 65, "counts_as_the_interface": true, "energy_eV": {"r2SCAN": 0.0, "HSE06": 0.0}, "band_offset_shift_eV": {"r2SCAN": null, "HSE06": null}}, {"relaxed_in": "r2SCAN", "place": "the second atomic layer of GaAs", "sort": "in place of Ga", "height_over_the_boundary_A": -1.4, "neighbours": "4 As at 2.29 to 2.30 Å", "replaces_atom": 73, "counts_as_the_interface": true, "energy_eV": {"r2SCAN": 0.04, "HSE06": 0.04}, "band_offset_shift_eV": {"r2SCAN": null, "HSE06": null}}, {"relaxed_in": "r2SCAN", "place": "the first atomic layer of Al₀.₅Ga₀.₅As", "sort": "in place of Ga", "height_over_the_boundary_A": 1.4, "neighbours": "4 As at 2.30 Å", "replaces_atom": 83, "counts_as_the_interface": true, "energy_eV": {"r2SCAN": 0.08}, "band_offset_shift_eV": {"r2SCAN": null}}, {"relaxed_in": "r2SCAN", "place": "the first atomic layer of Al₀.₅Ga₀.₅As", "sort": "in place of Al", "height_over_the_boundary_A": 1.4, "neighbours": "4 As at 2.29 to 2.30 Å", "replaces_atom": 81, "counts_as_the_interface": true, "energy_eV": {"r2SCAN": 0.06}, "band_offset_shift_eV": {"r2SCAN": null}}, {"relaxed_in": "r2SCAN", "place": "the interior of Al₀.₅Ga₀.₅As", "sort": "in place of Ga", "height_over_the_boundary_A": 12.8, "neighbours": "4 As at 2.30 Å", "replaces_atom": 115, "counts_as_the_interface": false, "energy_eV": {"r2SCAN": 0.17}}, {"relaxed_in": "r2SCAN", "place": "the interior of Al₀.₅Ga₀.₅As", "sort": "in place of Al", "height_over_the_boundary_A": 12.8, "neighbours": "4 As at 2.29 to 2.30 Å", "replaces_atom": 113, "counts_as_the_interface": false, "energy_eV": {"r2SCAN": 0.16, "HSE06": 0.15}}], "change_in_an_electrons_potential_energy": {"about": "In r²SCAN, with the dopant on that lowest site: the median over the other atoms in slices of 4 Å, against the deep atoms of GaAs.", "height_over_the_boundary_A": [-26, -22, -18, -14, -10, -6, -1, 2, 6, 10, 14, 18, 22, 26, 28], "eV": [-0.05, -0.05, -0.05, -0.02, 0.09, 0.24, 0.28, 0.14, 0.1, 0.06, 0.03, 0.01, -0.01, -0.03, -0.04]}, "why_null": ["For r²SCAN's shift, HSE06's shift, the lower density's shift and a shift in sites: the doped cell has a partly filled band or bent bands, so that the shift depends on where it's read."], "structures": {"about": "Cartesian positions in Å, both relaxed in r²SCAN. The doped one has the lowest site at the interface, and began from PET-MAD's relaxed structure. Atoms count from 1.", "cell": [[8.0147, 0.0, 0.0], [0.0, 8.0147, 0.0], [0.0, 0.0, 56.7324]], "boundary_z": 27.62, "clean": ["Ga 0.001 0.000 0.704", "Ga 4.008 4.008 0.704", "Ga 4.007 0.001 0.701", "Ga 0.001 4.008 0.701", "As 2.005 0.001 2.119", "As 6.013 4.009 2.119", "As 6.011 -0.002 2.119", "As 2.004 4.005 2.119", "Ga 2.004 2.003 3.536", "Ga 6.013 6.011 3.536", "Ga 2.005 6.011 3.534", "Ga 6.011 2.003 3.533", "As 4.008 2.004 4.951", "As 0.002 6.010 4.951", "As 4.009 6.010 4.951", "As 0.000 2.002 4.951", "Ga 0.001 -0.001 6.368", "Ga 4.008 4.007 6.368", "Ga 4.008 0.000 6.367", "Ga 0.001 4.006 6.367", "As 2.005 0.000 7.784", "As 6.012 4.008 7.785", "As 6.012 0.000 7.784", "As 2.005 4.006 7.784", "Ga 2.004 2.003 9.201", "Ga 6.012 6.011 9.202", "Ga 2.005 6.011 9.200", "Ga 6.010 2.004 9.200", "As 4.008 2.005 10.618", "As 0.001 6.011 10.617", "As 4.008 6.012 10.618", "As -0.001 2.004 10.617", "Ga -0.001 0.000 12.034", "Ga 4.007 4.008 12.035", "Ga 4.006 0.001 12.034", "Ga 0.000 4.008 12.034", "As 2.003 0.002 13.451", "As 6.010 4.010 13.451", "As 6.010 0.003 13.450", "As 2.003 4.009 13.451", "Ga 2.001 2.006 14.867", "Ga 6.009 6.014 14.867", "Ga 2.002 6.013 14.868", "Ga 6.008 2.006 14.867", "As 4.005 2.007 16.284", "As -0.002 6.013 16.284", "As 4.006 6.014 16.284", "As -0.003 2.006 16.284", "Ga -0.002 0.002 17.700", "Ga 4.005 4.010 17.701", "Ga 4.004 0.003 17.701", "Ga -0.003 4.010 17.700", "As 2.000 0.003 19.118", "As 6.008 4.011 19.118", "As 6.008 0.004 19.117", "As 2.000 4.010 19.117", "Ga 2.001 2.007 20.535", "Ga 6.008 6.015 20.534", "Ga 2.001 6.014 20.534", "Ga 6.008 2.007 20.534", "As 4.004 2.006 21.951", "As -0.003 6.013 21.950", "As 4.004 6.014 21.951", "As -0.003 2.007 21.951", "Ga -0.002 0.002 23.366", "Ga 4.005 4.010 23.366", "Ga 4.005 0.002 23.368", "Ga -0.003 4.010 23.368", "As 2.000 0.000 24.783", "As 6.007 4.008 24.783", "As 6.011 0.001 24.783", "As 2.003 4.008 24.783", "Ga 2.004 2.004 26.198", "Ga 6.011 6.012 26.198", "Ga 2.004 6.011 26.201", "Ga 6.012 2.004 26.201", "As 4.006 2.003 27.619", "As -0.002 6.011 27.619", "As 4.009 6.009 27.619", "As 0.003 2.003 27.619", "Al 0.002 -0.001 29.036", "Al 4.009 4.006 29.037", "Ga 4.009 -0.001 29.037", "Ga 0.001 4.007 29.036", "As 2.002 -0.002 30.456", "As 6.010 4.006 30.456", "As 6.015 -0.003 30.457", "As 2.007 4.004 30.457", "Al 2.006 2.000 31.876", "Al 6.012 6.009 31.876", "Ga 2.005 6.008 31.878", "Ga 6.013 2.002 31.878", "As 4.007 2.003 33.297", "As -0.002 6.010 33.297", "As 4.012 6.006 33.297", "As 0.006 1.998 33.297", "Al 0.002 -0.003 34.717", "Al 4.009 4.004 34.717", "Ga 4.010 -0.003 34.718", "Ga 0.001 4.005 34.717", "As 2.003 -0.001 36.137", "As 6.010 4.007 36.137", "As 6.016 -0.005 36.137", "As 2.008 4.002 36.137", "Al 2.005 2.001 37.557", "Al 6.012 6.008 37.557", "Ga 2.005 6.008 37.557", "Ga 6.012 2.001 37.558", "As 4.006 2.004 38.977", "As -0.002 6.011 38.977", "As 4.011 6.006 38.978", "As 0.004 1.999 38.977", "Al 0.000 -0.002 40.397", "Al 4.007 4.005 40.398", "Ga 4.007 -0.002 40.398", "Ga 0.000 4.005 40.397", "As 2.001 0.001 41.818", "As 6.008 4.009 41.818", "As 6.013 -0.004 41.818", "As 2.006 4.003 41.817", "Al 2.002 2.002 43.238", "Al 6.010 6.010 43.238", "Ga 2.002 6.010 43.238", "Ga 6.010 2.003 43.238", "As 4.003 2.006 44.658", "As -0.004 6.013 44.658", "As 4.008 6.008 44.658", "As 0.001 2.001 44.658", "Al -0.003 0.000 46.078", "Al 4.004 4.007 46.078", "Ga 4.004 0.000 46.078", "Ga -0.003 4.007 46.078", "As 1.998 0.004 47.498", "As 6.005 4.011 47.498", "As 6.011 -0.001 47.498", "As 2.003 4.006 47.498", "Al 2.001 2.005 48.918", "Al 6.008 6.012 48.918", "Ga 2.001 6.012 48.918", "Ga 6.008 2.005 48.918", "As 4.002 2.008 50.338", "As -0.005 6.015 50.338", "As 4.007 6.010 50.338", "As 0.000 2.002 50.338", "Al -0.002 0.001 51.759", "Al 4.005 4.009 51.759", "Ga 4.006 0.002 51.757", "Ga -0.002 4.008 51.757", "As 2.001 0.003 53.178", "As 6.008 4.012 53.178", "As 6.010 0.000 53.179", "As 2.003 4.006 53.179", "Al 2.003 2.005 54.598", "Al 6.010 6.013 54.598", "Ga 2.003 6.012 54.599", "Ga 6.010 2.006 54.599", "As 4.005 2.007 56.016", "As -0.002 6.013 56.016", "As 4.008 6.010 56.016", "As 0.000 2.003 56.016"], "doped": ["Ga 0.000 -0.009 0.703", "Ga 4.008 3.998 0.703", "Ga 4.008 -0.009 0.701", "Ga 0.000 3.998 0.701", "As 2.005 -0.007 2.123", "As 6.012 4.000 2.123", "As 6.011 -0.010 2.123", "As 2.004 3.997 2.123", "Ga 2.004 1.995 3.544", "Ga 6.011 6.002 3.544", "Ga 2.004 6.002 3.542", "Ga 6.011 1.995 3.542", "As 4.008 1.996 4.965", "As 0.001 6.003 4.964", "As 4.007 6.002 4.965", "As 0.000 1.995 4.964", "Ga 0.000 -0.008 6.384", "Ga 4.008 3.999 6.386", "Ga 4.008 -0.009 6.385", "Ga 0.000 3.999 6.385", "As 2.004 -0.008 7.805", "As 6.012 3.999 7.807", "As 6.012 -0.008 7.806", "As 2.004 3.999 7.807", "Ga 2.004 1.995 9.227", "Ga 6.012 6.004 9.227", "Ga 2.004 6.004 9.227", "Ga 6.012 1.995 9.227", "As 4.008 1.996 10.647", "As 0.000 6.004 10.649", "As 4.008 6.005 10.647", "As 0.000 1.995 10.649", "Ga 0.000 -0.008 12.074", "Ga 4.008 4.000 12.067", "Ga 4.008 -0.007 12.069", "Ga 0.000 4.000 12.069", "As 2.006 -0.007 13.492", "As 6.010 4.001 13.487", "As 6.009 -0.006 13.492", "As 2.005 4.000 13.487", "Ga 2.007 1.999 14.913", "Ga 6.008 6.002 14.913", "Ga 2.006 6.001 14.913", "Ga 6.009 2.000 14.914", "As 4.008 2.003 16.335", "As 0.000 6.001 16.324", "As 4.007 5.998 16.335", "As 0.000 1.998 16.324", "Ga 0.000 -0.008 17.746", "Ga 4.008 4.000 17.778", "Ga 4.007 -0.007 17.752", "Ga 0.000 4.000 17.753", "As 2.001 -0.009 19.156", "As 6.023 3.999 19.178", "As 6.014 -0.008 19.155", "As 1.991 3.999 19.177", "Ga 1.962 1.987 20.598", "Ga 6.051 6.012 20.599", "Ga 1.962 6.011 20.600", "Ga 6.053 1.986 20.600", "As 4.007 1.983 21.953", "As -0.001 6.117 22.049", "As 4.007 6.017 21.954", "As 0.000 1.883 22.050", "Be -0.001 -0.007 23.350", "Ga 4.007 4.000 23.350", "Ga 4.007 -0.006 23.410", "Ga -0.001 4.001 23.302", "As 1.887 -0.008 24.652", "As 6.020 4.000 24.747", "As 6.126 -0.008 24.651", "As 1.994 3.999 24.747", "Ga 1.996 1.953 26.107", "Ga 6.017 6.045 26.107", "Ga 1.995 6.044 26.107", "Ga 6.019 1.954 26.107", "As 4.006 1.985 27.528", "As -0.003 6.006 27.549", "As 4.007 6.014 27.528", "As 0.001 1.991 27.550", "Al -0.001 -0.009 28.966", "Al 4.006 3.999 28.936", "Ga 4.006 -0.008 28.954", "Ga -0.002 3.998 28.954", "As 2.003 -0.008 30.388", "As 6.002 4.001 30.377", "As 6.009 -0.008 30.388", "As 2.009 3.998 30.377", "Al 2.004 1.998 31.803", "Al 6.007 6.001 31.803", "Ga 2.004 6.000 31.803", "Ga 6.007 1.999 31.803", "As 4.003 1.999 33.233", "As -0.004 6.003 33.228", "As 4.008 5.999 33.233", "As 0.001 1.995 33.228", "Al -0.001 -0.008 34.649", "Al 4.006 3.999 34.656", "Ga 4.006 -0.008 34.653", "Ga -0.002 3.999 34.653", "As 1.999 -0.006 36.077", "As 6.008 4.001 36.080", "As 6.013 -0.011 36.077", "As 2.004 3.996 36.080", "Al 2.002 1.995 37.501", "Al 6.010 6.003 37.501", "Ga 2.002 6.003 37.501", "Ga 6.010 1.994 37.501", "As 4.004 1.997 38.926", "As -0.004 6.005 38.927", "As 4.009 6.000 38.926", "As 0.001 1.992 38.927", "Al -0.001 -0.009 40.350", "Al 4.007 3.999 40.348", "Ga 4.007 -0.009 40.349", "Ga -0.001 3.999 40.349", "As 2.001 -0.006 41.774", "As 6.008 4.001 41.774", "As 6.013 -0.012 41.774", "As 2.006 3.996 41.774", "Al 2.004 1.995 43.197", "Al 6.011 6.002 43.197", "Ga 2.004 6.002 43.197", "Ga 6.011 1.995 43.197", "As 4.005 1.997 44.622", "As -0.003 6.004 44.622", "As 4.010 5.999 44.622", "As 0.002 1.992 44.622", "Al 0.000 -0.009 46.045", "Al 4.008 3.998 46.045", "Ga 4.008 -0.009 46.045", "Ga 0.000 3.998 46.045", "As 2.001 -0.007 47.470", "As 6.009 4.001 47.470", "As 6.014 -0.012 47.470", "As 2.006 3.996 47.470", "Al 2.004 1.994 48.893", "Al 6.011 6.002 48.893", "Ga 2.004 6.002 48.893", "Ga 6.012 1.994 48.893", "As 4.005 1.998 50.318", "As -0.002 6.005 50.318", "As 4.010 5.999 50.318", "As 0.003 1.991 50.318", "Al 0.001 -0.009 51.742", "Al 4.008 3.998 51.742", "Ga 4.008 -0.009 51.740", "Ga 0.001 3.998 51.740", "As 2.003 -0.007 53.166", "As 6.011 4.001 53.166", "As 6.012 -0.012 53.166", "As 2.005 3.996 53.166", "Al 2.004 1.995 54.589", "Al 6.012 6.002 54.589", "Ga 2.004 6.002 54.590", "Ga 6.012 1.994 54.590", "As 4.007 1.996 56.012", "As 0.000 6.004 56.012", "As 4.009 6.000 56.012", "As 0.001 1.993 56.012"]}, "run_times": ["r²SCAN relaxation in our DFT code, 21 runs (160 atoms): 239 to 682 s each on 16 vCPUs (AMD EPYC).", "search of the dopant's sites with the learned potential PET-MAD (160 atoms): 155 s on 16 vCPUs (Intel Xeon).", "r²SCAN single point in our DFT code, 12 runs (2 to 160 atoms): 5 to 137 s each on 16 vCPUs (AMD EPYC).", "r²SCAN single point in our DFT code, 17 runs (160 atoms): 217 to 474 s each on 32 vCPUs (AMD EPYC).", "HSE06 single point in our DFT code, 10 runs (160 atoms): 169 to 240 s each on 32 vCPUs (AMD EPYC).", "HSE06 single point in our DFT code, 2 runs (2 to 8 atoms): 9 to 29 s each on 16 vCPUs (AMD EPYC).", "r²SCAN relaxation in our DFT code, 4 runs (320 atoms): 195 to 546 s each on 32 vCPUs (AMD EPYC, Intel Xeon).", "r²SCAN single point in our DFT code, 4 runs (320 atoms): 318 to 614 s each on 60 vCPUs (AMD EPYC, Intel Xeon).", "r²SCAN band edges of a bulk crystal in our DFT code, 4 runs (2 to 8 atoms): 2 to 16 s each on 16 vCPUs (AMD EPYC).", "HSE06 band edges of a bulk crystal in our DFT code, 2 runs (2 to 8 atoms): 8 to 33 s each on 16 vCPUs (AMD EPYC)."]}